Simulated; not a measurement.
{"formula": "Na5MoO4N", "space_group": "Cmcm", "property": "Seebeck coefficient against doping and temperature", "of": {"carriers": "holes"}, "method": {"name": "Boltzmann equation at a constant relaxation time, on HSE06's bands with spin–orbit coupling", "program": "The DFT code and BoltzTraP2 26.3.1", "known_error": "In our only tests with gaps over 1 eV in r²SCAN, on three oxides and TiCoSb, whose gaps reach 2.2 eV, it fell short of all 14 measured coefficients, typically by a third. Our tests had bands that were fitted to HSE06's levels at fewer k-points. Our checks add no k-points between the lines that a note describes, so a value can occasionally be off by several times what they show, above all where many bands cross near an edge, as in a supercell."}, "notes": ["Each mass is that of one parabolic band with as many holes and the same conductivity or Seebeck coefficient.", "The values without an axis are for grains of all orientations side by side.", "While one sign of carrier conducts, the coefficient depends on how the relaxation time changes with energy, and not on its length. The second set of values has scattering in proportion to the density of states, which in doped crystals missed measurements by more, nearly always falling short, and sometimes had the wrong sign.", "Doping only moves the Fermi level in the static crystal's bands, which is crude at 10²¹ per cm³. Phonon drag and polarons are left out, and whether the crystal can be so doped or so heated isn't calculated.", "The remaining notes are on the crystal's structure and ground state.", "The gap in r²SCAN is typically 20 to 30% too narrow, by our tests."], "caution": "Some of these results are doubtful; see the notes after them.", "structure": {"cell": {"a": 9.766, "b": 5.772, "c": 10.647}, "sites": [["Na", "4a", 0, 0, 0], ["Na", "8e", 0.3095, 0, 0], ["Na", "8g", 0.1883, 0.142, 0.25], ["Mo", "4c", 0, 0.7082, 0.25], ["O", "16h", 0.1376, 0.1958, 0.6274], ["N", "4c", 0, 0.4069, 0.25]], "relaxed_in": "r²SCAN", "starting_structure": "a calculated one from the Materials Project"}, "values": {"net_doping_per_cm3": [1e+18, 1e+19, 1e+20, 1e+21], "seebeck_coefficient_microvolt_per_K": {"300 K": [804, 606, 408, 216], "600 K": [890, 692, 494, 298], "900 K": [924, 726, 528, 330]}, "seebeck_coefficient_with_scattering_by_density_of_states_microvolt_per_K": {"300 K": [754, 556, 359, 170], "600 K": [880, 682, 484, 292], "900 K": [949, 751, 553, 358]}, "seebeck_coefficient_by_axis_microvolt_per_K": {"a": {"300 K": [859, 661, 463, 271], "600 K": [915, 717, 518, 319], "900 K": [933, 734, 536, 336]}, "b": {"300 K": [786, 587, 390, 200], "600 K": [912, 714, 516, 323], "900 K": [952, 754, 556, 358]}, "c": {"300 K": [788, 590, 392, 196], "600 K": [855, 656, 458, 260], "900 K": [null, null, null, null]}}, "conductivity_over_relaxation_time_1e18_per_ohm_m_s": {"300 K": [0.0025, 0.025, 0.24, 2.2], "600 K": [0.0016, 0.016, 0.16, 1.5], "900 K": [0.0014, 0.014, 0.14, 1.3]}, "conductivity_over_relaxation_time_by_axis_1e18_per_ohm_m_s": {"a": {"300 K": [0.0017, 0.017, 0.17, 1.7], "600 K": [0.0016, 0.016, 0.16, 1.6], "900 K": [0.0014, 0.014, 0.14, 1.4]}, "b": {"300 K": [0.002, 0.02, 0.2, 1.7], "600 K": [0.0013, 0.013, 0.13, 1.3], "900 K": [0.0013, 0.013, 0.13, 1.3]}, "c": {"300 K": [0.0036, 0.036, 0.36, 3.2], "600 K": [0.0019, 0.019, 0.19, 1.8], "900 K": [null, null, null, null]}}, "fermi_level_below_the_valence_band_top_eV": {"300 K": [-0.19, -0.13, -0.07, -0.01], "600 K": [-0.43, -0.32, -0.2, -0.07], "900 K": [-0.69, -0.51, -0.34, -0.15]}, "conductivity_mass_in_electron_masses": {"300 K": [11, 11, 12, 13], "600 K": [18, 18, 18, 18], "900 K": [21, 21, 21, 21]}, "seebeck_mass_in_electron_masses": {"300 K": [11, 11, 11, 11], "600 K": [11, 11, 11, 11], "900 K": [9.4, 9.4, 9.4, 9.3]}, "highest_power_factor_over_relaxation_time_1e10_W_per_m_K2_s": {"300 K": 10, "600 K": 14, "900 K": 14}, "doping_at_that_power_factor_per_cm3": {"300 K": 1e+21, "600 K": 1e+21, "900 K": 1e+21}, "seebeck_coefficient_at_that_power_factor_microvolt_per_K": {"300 K": 216, "600 K": 298, "900 K": 330}, "gap_of_these_bands_eV": 4.09}, "ground_state": {"method": "r²SCAN", "program": "dft", "energy_above_hull_meV_per_atom": 0, "magnetic_order": "none"}, "notes_on_the_results": {"notes": ["The holes are so heavy that they may hop rather than move in bands, which the calculation assumes.", "HSE06's levels were calculated at every k-point. A rough fit to them, from r²SCAN's bands, served only to choose the first of those k-points.", "The bands have a gap of 4.09 eV, against a gap of 2.96 eV in r²SCAN with spin–orbit coupling.", "Within 0.3 eV of their top, the valence bands have maxima at the zone-boundary point k = (0.5, 0.5, 0) (one valley), at Γ (one valley), at a point near k = (0.12, 0.4, 0.06) (one valley, 0.06 eV lower), at a point near k = (0, 0.64, 0) (2 valleys, 0.10 eV lower) and further off at other points. Here k is in the reciprocal axes of the conventional cell. Valleys with a barrier of under 15 meV between them count as one. Where two bands cross, the interpolation can make the crossing look like a valley.", "The sums count the calculated bands' states within 1.2 eV of the band edges, with BoltzTraP2's limit on the Fermi function's argument (fd._FD_XMAX) set to 60. For the second set, our script finds the mean squared velocity at each energy in bins of 0.005 meV, on up to eight randomly shifted k-meshes.", "BoltzTraP2 interpolated the bands from 217 k-points that symmetry leaves distinct, and misses further points near the edges by about 1 meV. The crystal's lattice planes lie up to 10.6 Å apart, so each k-point near a band edge was put on a line of 12 across the zone, at right angles to those planes. As a check, the sums were repeated with lines of half as many, and with a Fourier series that is smoother from one line to the next, each time with other random shifts. That changes the given tables of Seebeck coefficients and conductivities by 5% or less, with a coefficient's size taken as at least 86 μV/K and at most 500. Any that it changes by over 5%, or doesn't give, is null, as is an axis's coefficient wherever its conductivity is. So is any mass or power factor that rests on one, or itself changes by over 10%, or whose best doping isn't settled.", "The highest power factor is sought among the dopings of 10¹⁷ to 10²¹ per cm³ that give the coefficient the carriers' own sign, and leave the Fermi level within 0.5 eV of the gap. At 300, 600 and 900 K it is still rising at one of those limits."]}, "run_times": {"this_property": ["r²SCAN+SOC single point with band energies, 4 runs (22 atoms, 32 k-points): from 14 s (bands at 8 k-points) to 32 s (bands at 77 k-points) on 16 vCPUs (AMD EPYC), summing to 85 s.", "Gaussian-process model of a hybrid's correction to the bands, 4 runs: 1 to 2 s each on 4 vCPUs (Intel Xeon), summing to 7 s.", "HSE06+SOC single point with band energies, 6 runs (22 atoms, 18 k-points, light settings): from 45 s to 66 s (both of those: bands at 6 k-points) on 32 vCPUs, summing to 5.5 min.", "HSE06+SOC single point with band energies, 5 runs (22 atoms, 18 k-points, light settings): from 5.9 min (bands at 49 k-points) to 13 min (bands at 53 k-points) on 32 vCPUs (Intel Xeon), summing to 47 min.", "BoltzTraP2, band interpolation and Boltzmann transport, 3 runs (22 atoms, 18 bands): from 21 s (116 irreducible k-points) to 25 s (217 irreducible k-points) on 4 vCPUs (AMD EPYC), summing to 69 s.", "BoltzTraP2, band interpolation and search for valleys (22 atoms, 18 bands, 69 irreducible k-points): 3 s on 4 vCPUs (AMD EPYC).", "Together these used 28 vCPU-hours."]}}